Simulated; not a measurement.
{"formula": "SbO(PO4)", "space_group": "P2_12_12_1", "property": "Mössbauer parameters", "of": {"nucleus": "121Sb"}, "method": {"name": "r²SCAN", "program": "dft", "known_error": "In our tests its isomer shifts missed 16 measured ones by 0.5 mm/s on average, and its quadrupole couplings missed 83 measured ones of various elements, three of them Sb's, by 10% in the median."}, "notes": ["The parameters are for atoms at rest. Velocities are for the γ ray of 37.13 keV. The coupling is eQVzz, for the ground level's tabulated quadrupole moment Q of −543 mb (Stone, IAEA, INDC(NDS)-0833, 2021).", "The isomer shift is against InSb, from the density at the nucleus by a straight line that is fitted to the measured shifts of 16 sites. In our tests that line put InSb itself at +0.47 mm/s, and not at zero. How well it ranks similar crystals hasn't been tested.", "Spin–orbit coupling is left out, which can move the gradients at and beside Sb. In our tests it moved some heavy elements' by next to nothing, and Bi's in Bi₂Se₃ by over half.", "The remaining notes are on the crystal's structure and ground state.", "The gap in r²SCAN is typically 20 to 30% too narrow, by our tests."], "caution": "The crystal's structure or ground state is in some doubt; see the notes after the results.", "values": {"sites": {"Sb": {"isomer_shift_mm_per_s": 9.32, "quadrupole_coupling_mm_per_s": -4.64, "Vzz_1e21_V_per_m2": 10.6, "asymmetry": 0.52, "Vzz_axis": "towards a neighbouring O"}}}, "structure": {"cell": {"a": 4.829, "b": 8.578, "c": 8.983}, "sites": [["Sb", "4a", 0.1195, 0.1479, 0.3976], ["P", "4a", 0.1084, 0.5337, 0.7854], ["O", "4a", 0.0511, 0.5044, 0.9523], ["O", "4a", 0.0837, 0.8261, 0.0368], ["O", "4a", 0.1607, 0.0201, 0.806], ["O", "4a", 0.1791, 0.5914, 0.2428], ["O", "4a", 0.2114, 0.7005, 0.7527]], "relaxed_in": "r²SCAN", "starting_structure": "a guess, made by putting other elements into another crystal's structure, and relaxing or resizing it with learned potentials"}, "ground_state": {"method": "r²SCAN", "program": "dft", "energy_above_hull_meV_per_atom": 13, "magnetic_order": "none"}, "notes_on_the_results": {"notes": ["By Löwdin's projections, Sb's valence shell holds 0.93 s and 1.68 p electrons, of which the p orbital along the axis of Vzz holds 0.55 electrons, and the two across it 0.56 each on average. These counts move charge from anions to cations, so they compare only between sites with like neighbours, and to about 0.03 electron. In our tests an imbalance of under 0.2 electron followed the gradient poorly. In a few test crystals an s electron was worth about −19 mm/s of shift, and a p electron +1.", "The remaining notes are on the crystal's structure and ground state.", "The crystal lies 13 meV per atom above another structure of this formula, a measured one (COD 1530584) in space group C2/c."]}, "run_times": {"this_property": ["r²SCAN single point with electric field gradients (28 atoms, 108 k-points): 16 s on 16 vCPUs (AMD EPYC).", "r²SCAN single point (28 atoms, 108 k-points): 25 s on 16 vCPUs (AMD EPYC).", "Together these used 11 vCPU-minutes."]}}